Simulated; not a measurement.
{"formula": "NaAgMnBr6", "space_group": "P312", "property": "band gap", "method": {"name": "HSE06, without phonons or spin–orbit coupling", "program": "dft", "known_error": "In our tests on 44 magnetic insulators of 3d metals, HSE06 missed the measured gap, mostly an edge of absorption, by 0.7 eV on average, and was usually too wide."}, "notes": ["Whether the gap is direct is judged in the zone of the magnetic cell, which is twice as large as the crystal's primitive cell and folds its bands.", "HSE06 can hold up moments and open a false gap in a compound that is really a metal, as many with one d electron or a mixed valence are.", "The remaining notes are on the crystal's structure and ground state.", "r²SCAN+U+rVV10 can choose the wrong magnetic order, or give one to a crystal that really has none."], "values": {"band_gap_eV": 0.62, "gap_type": "indirect", "least_direct_gap_eV": 0.73, "sizes_of_the_largest_moments_within_atomic_spheres_μB": {"Mn": 4.47, "Ag": 0.45, "Br": 0.17}}, "structure": {"cell": {"a": 6.75, "c": 6.4}, "sites": [["Na", "1a", 0, 0, 0], ["Ag", "1d", "1/3", "2/3", 0.5], ["Mn", "1f", "2/3", "1/3", 0.5], ["Br", "6l", 0.3614, 0.0042, 0.7386]], "relaxed_in": "r²SCAN+U+rVV10 (U = 1.7 eV on Mn)", "starting_structure": "a calculated one from the Alexandria database"}, "ground_state": {"method": "r²SCAN+U+rVV10", "program": "dft", "energy_above_hull_meV_per_atom": 80, "band_gap_eV": 0.18, "magnetic_order": "antiferromagnetic"}, "run_times": {"this_property": ["HSE06 single point with band energies, 2 runs (18 atoms, 18 k-points, spin-polarised): 3.1 min (bands at 5 k-points) and 5.8 min (bands at 20 k-points) on 16 vCPUs (Intel Xeon).", "HSE06 single point with band energies (18 atoms, 18 k-points, bands at 5 k-points, spin-polarised): 1.8 min on 32 vCPUs (Intel Xeon).", "PBEsol+U single point, 2 runs (18 atoms, 12 k-points, spin-polarised): 17 s each on 4 vCPUs (Intel Xeon).", "PBEsol+U search for the lowest filling of the orbitals (18 atoms, 12 k-points, spin-polarised, light settings): 2.0 min on 4 vCPUs (Intel Xeon).", "Together these used 3.5 vCPU-hours."]}}